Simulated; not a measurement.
{"material": "amorphous SiO₂/largely crystalline HfO₂ with an oxide layer of 75% Eu and 25% Rb", "family": "dipole layers between amorphous silica and largely crystalline hafnia", "design": {"dopant": "Rb", "codopant": "Eu", "share": 75}, "added_cations_1e14_per_cm2": {"Eu": 5.44, "Rb": 1.81}, "method": "Learned potentials made this structure. NEP89 quenched the two films, and PET-MAD relaxed them, and then, with every mass set to 25 u, melted the middle of the stack at 5000 K, held it at 3200 K for 4.5 ps, cooled it to 1400 K in 9 ps and then to 100 K, and relaxed it. r²SCAN in VASP at 420 eV (PAW, Γ point, dipole correction) then relaxed it for up to 12 steps, towards 0.12 eV/Å. Atoms tagged 0 stayed where the potentials put them, and those tagged 2 moved as one body. A threshold shift is the vacuum step of a blank, which is the same stack with a layer of HfO₂, less this stack's. The learned potential is poor for open 4f shells, so it melted Y in place of Eu, and only the DFT relaxation tells the two apart. There Eu is trivalent, with its 4f electrons held in the core, so their levels are left out of the gap. Our DFT code has no PAW file of Eu, Gd or Yb with 4f in the core, so VASP calculated these cells. The undoped ones are our DFT code's.", "check_against_measurements": "This method missed its check: for six elements, differences between mean shifts were 0.32 V off, where 0.25 was allowed and predicting no change gives 0.44. That supports a large change's direction, and not its size. The other quantities are unchecked. No measured shift was compared for Eu. No measured shift was compared for Rb.", "limits": "There is no silicon channel, gate metal or fixed charge, and the layer was put at the interface by hand. The potentials have no explicit long-range electrostatics. PET-MAD's energies favour large dipoles more than r²SCAN's do, so it probably exaggerates differences between layers. The slab's free faces can set its gap. The melt's height is fixed by an assumed volume for each oxide, which the added thickness mostly repeats.", "note": "This is one small glass. Its step scatters from glass to glass by 0.6 to 1.2 V, depending on the layer, so only the mean of many is a prediction. A state's shares are of its weight inside VASP's PAW spheres, and another division would give other shares.", "zero_of_the_shifts": "The blank only adds HfO₂ to HfO₂, which should shift nothing, yet its vacuum step lies 0.26 ± 0.05 V from that of the stack with no layer, for an unknown cause. So the zero of these shifts is unsure by about that much, and those from the blank were mostly more negative than the measured ones.", "threshold_shift_of_all_cells_V": {"mean": -0.809, "standard_error": 0.083, "cells": 127, "mean_from_the_stack_with_no_layer": -0.547}, "r2SCAN": {"vacuum_step_hafnia_less_silica_eV": -0.856, "slab_gap_eV": 3.688, "highest_filled_state_shares": {"Si": 0.0, "O": 0.92, "Hf": 0.08, "Eu": 0.0, "Rb": 0.0}, "lowest_empty_state_shares": {"Si": 0.0, "O": 0.13, "Hf": 0.87, "Eu": 0.0, "Rb": 0.0}, "threshold_shift_V": -0.304, "largest_force_left_eV_per_angstrom": 0.231, "dopants": {"Eu": {"effective_coordination_number": 5.5, "oxygen_bond_angstrom": 2.307, "share_of_its_oxygens_on_Si": 0.36, "share_of_its_oxygens_on_Hf": 0.75}, "Rb": {"effective_coordination_number": 8.18, "oxygen_bond_angstrom": 3.106, "share_of_its_oxygens_on_Si": 0.67, "share_of_its_oxygens_on_Hf": 0.39}}, "Si_O_Si_bridges": 42, "oxygens_on_one_Si": 12, "O_O_bonds": 0}, "structure_from_the_learned_potentials": {"cell_angstrom": [10.5, 10.5, 30.0], "elements": "Si Si O O Si O Si O Si Si O O O O O O Si O O Si O O Si O O O O O Si O O O O Si O O Si Si O O Si O Si Si O O Si Si O O O O O O Si O O O O O O O Si O O Si O Si Si O O Si O O O O O O Hf O Hf O O O Hf O O O O O O O Hf O O Hf O O O Hf O Hf Hf Hf Hf O Hf O Hf Hf O Hf O O O O O Hf O O Hf Hf O O Hf Hf O O O O O O O O O Hf Hf O O O Hf O Hf Hf O O O Eu Eu O O O Eu O Rb Eu O Eu O Rb Eu O", "tags": "010100001110000111011110010011111110011000011100010101100011100111101110222111122111211111221222111121221221211221212112212121111211122211211112111111111111111111", "positions_angstrom": [[4.026, 0.804, 6.311], [7.984, 3.038, 12.321], [7.85, 9.579, 5.465], [0.226, 4.318, 17.64], [6.425, 9.243, 6.223], [7.815, 1.216, 8.679], [9.622, 6.257, 6.14], [5.628, 2.714, 8.958], [4.452, 8.221, 9.897], [2.826, 2.261, 11.122], [0.538, 5.839, 12.367], [0.784, 2.546, 5.62], [5.471, 4.987, 5.671], [0.204, 5.222, 5.44], [9.85, 6.064, 7.759], [4.497, 7.433, 8.433], [6.837, 1.976, 9.77], [4.567, 9.785, 10.119], [6.724, 6.075, 7.732], [5.771, 6.513, 8.972], [10.216, 4.851, 10.039], [3.534, 3.548, 10.381], [9.744, 5.551, 11.486], [9.876, 7.841, 5.793], [8.093, 5.905, 5.631], [5.937, 7.536, 10.284], [2.8, 4.302, 5.559], [1.184, 4.244, 7.633], [9.607, 4.5, 16.405], [8.877, 1.704, 12.55], [1.486, 6.555, 8.999], [2.02, 1.578, 9.859], [8.587, 5.774, 16.58], [4.622, 3.93, 9.26], [5.452, 5.179, 9.844], [3.598, 0.368, 7.844], [8.024, 10.09, 8.588], [1.707, 8.004, 9.756], [8.749, 3.104, 16.41], [4.524, 2.376, 6.155], [1.084, 0.961, 5.923], [5.212, 10.276, 5.839], [9.383, 9.387, 6.035], [9.361, 8.542, 11.038], [8.79, 4.471, 12.334], [5.537, 1.595, 18.426], [1.238, 4.073, 6.021], [2.177, 0.593, 8.633], [4.113, 4.438, 7.812], [6.389, 0.86, 10.831], [6.049, 7.687, 5.824], [3.086, 7.728, 10.639], [2.629, 0.649, 5.442], [8.392, 9.317, 9.981], [9.451, 0.359, 13.309], [6.734, 9.429, 7.825], [9.28, 9.691, 7.64], [1.032, 0.646, 7.511], [7.494, 3.078, 10.758], [1.894, 2.681, 12.323], [0.387, 8.306, 10.62], [10.432, 10.447, 5.342], [4.257, 4.004, 6.254], [3.928, 1.216, 11.678], [10.448, 4.648, 15.06], [5.087, 0.108, 11.421], [1.98, 9.455, 9.066], [0.467, 5.274, 8.653], [5.921, 2.408, 14.798], [9.463, 9.534, 12.337], [5.491, 9.718, 12.669], [6.55, 6.152, 6.138], [5.448, 9.803, 23.846], [7.914, 8.384, 22.504], [2.899, 9.926, 23.96], [9.98, 6.095, 19.452], [9.0, 2.841, 20.667], [0.163, 1.113, 21.92], [3.822, 8.005, 16.511], [10.422, 9.954, 24.003], [9.75, 1.38, 23.65], [3.011, 4.581, 18.221], [0.169, 8.143, 21.921], [4.726, 3.266, 20.155], [9.517, 4.717, 23.517], [0.178, 1.474, 18.524], [6.834, 1.407, 15.741], [10.123, 9.783, 19.836], [2.894, 8.582, 18.181], [0.15, 4.837, 21.867], [3.01, 6.584, 23.887], [7.938, 4.532, 22.333], [3.723, 8.326, 20.123], [0.514, 3.043, 23.796], [8.383, 6.409, 23.977], [6.67, 9.988, 22.276], [7.6, 10.28, 20.425], [8.483, 10.405, 14.544], [5.239, 5.244, 21.807], [1.709, 2.859, 18.158], [5.478, 1.328, 22.041], [3.886, 5.031, 20.103], [4.153, 8.266, 23.398], [1.843, 3.039, 22.271], [7.015, 7.084, 16.627], [2.666, 8.293, 21.984], [1.555, 9.99, 22.353], [8.129, 1.088, 18.109], [4.205, 1.08, 23.65], [1.243, 10.005, 18.495], [1.01, 0.042, 16.519], [9.575, 8.059, 23.555], [0.323, 6.469, 23.858], [5.685, 8.873, 16.825], [2.744, 4.831, 22.043], [5.257, 8.312, 21.699], [5.731, 1.77, 24.658], [6.9, 2.743, 17.542], [2.183, 9.934, 20.34], [8.601, 2.989, 24.358], [6.879, 6.358, 22.46], [9.18, 1.066, 19.934], [7.989, 0.899, 22.929], [2.11, 2.976, 20.199], [4.273, 4.967, 23.552], [8.688, 4.754, 20.204], [7.831, 6.592, 20.652], [4.796, 10.025, 19.854], [5.141, 6.3, 16.387], [3.429, 3.044, 23.721], [0.229, 8.192, 18.112], [4.703, 6.721, 19.406], [3.558, 9.375, 15.158], [5.502, 6.796, 23.834], [2.683, 1.175, 22.129], [1.637, 6.494, 22.289], [4.028, 1.452, 19.932], [2.259, 6.539, 20.234], [5.961, 4.322, 24.338], [7.2, 7.857, 14.905], [3.726, 4.71, 16.104], [3.45, 4.844, 14.222], [9.23, 7.96, 19.579], [6.79, 2.837, 23.419], [5.612, 3.578, 15.96], [2.433, 2.931, 16.157], [2.811, 1.148, 18.342], [1.467, 4.356, 13.588], [9.519, 1.015, 16.208], [2.514, 6.446, 16.3], [7.432, 4.194, 18.77], [7.862, 8.219, 18.174], [2.486, 0.834, 15.027], [8.864, 6.98, 11.339], [10.13, 7.602, 14.621], [6.153, 9.856, 14.695], [0.317, 0.796, 14.082], [6.48, 10.075, 18.513], [6.775, 3.026, 13.478], [5.796, 6.092, 12.783], [1.322, 6.305, 18.221], [4.651, 1.497, 14.449]]}, "structure_after_r2SCAN": {"cell_angstrom": [10.5, 10.5, 30.0], "elements": "Si Si O O Si O Si O Si Si O O O O O O Si O O Si O O Si O O O O O Si O O O O Si O O Si Si O O Si O Si Si O O Si Si O O O O O O Si O O O O O O O Si O O Si O Si Si O O Si O O O O O O Hf O Hf O O O Hf O O O O O O O Hf O O Hf O O O Hf O Hf Hf Hf Hf O Hf O Hf Hf O Hf O O O O O Hf O O Hf Hf O O Hf Hf O O O O O O O O O Hf Hf O O O Hf O Hf Hf O O O Eu Eu O O O Eu O Rb Eu O Eu O Rb Eu O", "tags": "010100001110000111011110010011111110011000011100010101100011100111101110222111122111211111221222111121221221211221212112212121111211122211211112111111111111111111", "positions_angstrom": [[4.026, 0.804, 6.311], [8.173, 3.12, 12.177], [7.85, 9.579, 5.465], [0.406, 4.646, 17.436], [6.425, 9.243, 6.223], [7.815, 1.216, 8.679], [9.622, 6.257, 6.14], [5.628, 2.714, 8.958], [4.481, 8.248, 9.846], [2.863, 2.212, 11.138], [0.731, 5.984, 12.165], [0.784, 2.546, 5.62], [5.471, 4.987, 5.671], [0.204, 5.222, 5.44], [9.85, 6.064, 7.759], [4.485, 7.416, 8.404], [6.875, 2.034, 9.752], [4.675, 9.818, 9.985], [6.724, 6.075, 7.732], [5.758, 6.502, 8.957], [10.241, 4.819, 10.014], [3.561, 3.494, 10.391], [9.875, 5.612, 11.433], [9.876, 7.841, 5.793], [8.093, 5.905, 5.631], [5.962, 7.552, 10.227], [2.8, 4.302, 5.559], [1.184, 4.244, 7.633], [9.824, 4.871, 16.18], [9.074, 1.776, 12.268], [1.488, 6.56, 9.004], [2.01, 1.564, 9.884], [8.841, 6.149, 16.406], [4.623, 3.926, 9.262], [5.437, 5.182, 9.843], [3.598, 0.368, 7.844], [8.024, 10.09, 8.588], [1.728, 8.017, 9.738], [8.936, 3.495, 16.115], [4.524, 2.376, 6.155], [1.084, 0.961, 5.923], [5.212, 10.276, 5.839], [9.383, 9.387, 6.035], [9.368, 8.553, 10.988], [8.977, 4.53, 12.287], [5.796, 2.101, 18.302], [1.238, 4.073, 6.021], [2.177, 0.593, 8.633], [4.113, 4.438, 7.812], [6.388, 0.999, 10.879], [6.049, 7.687, 5.824], [3.118, 7.792, 10.617], [2.629, 0.649, 5.442], [8.358, 9.312, 9.968], [9.582, 0.453, 13.099], [6.734, 9.429, 7.825], [9.28, 9.691, 7.64], [1.032, 0.646, 7.511], [7.602, 3.174, 10.644], [2.087, 2.668, 12.451], [0.396, 8.373, 10.561], [10.432, 10.447, 5.342], [4.257, 4.004, 6.254], [3.882, 1.072, 11.678], [10.704, 5.078, 14.872], [5.136, 0.089, 11.334], [2.009, 9.457, 9.033], [0.467, 5.274, 8.653], [6.165, 2.625, 14.694], [9.448, 9.55, 12.267], [5.571, 9.627, 12.505], [6.55, 6.152, 6.138], [5.663, 10.225, 23.507], [8.129, 8.806, 22.164], [3.113, 10.349, 23.62], [10.223, 6.558, 19.195], [9.215, 3.258, 20.376], [0.379, 1.522, 21.587], [4.062, 8.297, 16.256], [10.636, 10.376, 23.663], [9.964, 1.802, 23.31], [3.289, 4.928, 17.928], [0.383, 8.554, 21.587], [4.78, 3.64, 20.035], [9.732, 5.14, 23.177], [0.44, 1.837, 18.258], [7.013, 1.645, 15.723], [10.424, 10.192, 19.574], [3.113, 8.954, 17.882], [0.335, 5.287, 21.53], [3.224, 7.006, 23.548], [8.153, 4.954, 21.993], [3.972, 8.717, 19.806], [0.728, 3.465, 23.457], [8.597, 6.832, 23.638], [6.884, 10.41, 21.937], [7.892, 10.654, 20.127], [8.611, 10.724, 14.38], [5.451, 5.684, 21.477], [1.945, 3.238, 17.856], [5.692, 1.75, 21.701], [4.09, 5.436, 19.806], [4.368, 8.688, 23.058], [2.058, 3.461, 21.931], [7.26, 7.408, 16.46], [2.88, 8.715, 21.644], [1.769, 10.412, 22.014], [8.41, 1.578, 17.924], [4.42, 1.502, 23.311], [1.505, 10.413, 18.198], [1.303, 0.468, 16.248], [9.79, 8.481, 23.215], [0.537, 6.892, 23.519], [5.903, 9.142, 16.578], [2.958, 5.253, 21.704], [5.479, 8.712, 21.381], [5.945, 2.192, 24.319], [7.171, 3.168, 17.376], [2.486, 10.394, 20.023], [8.815, 3.412, 24.019], [7.094, 6.78, 22.121], [9.48, 1.465, 19.714], [8.203, 1.322, 22.589], [2.158, 3.444, 19.886], [4.487, 5.389, 23.212], [8.969, 5.188, 19.941], [8.079, 7.015, 20.347], [5.068, 10.408, 19.566], [5.408, 6.6, 16.156], [3.644, 3.466, 23.382], [0.44, 8.642, 17.801], [4.928, 7.128, 19.067], [3.801, 9.62, 14.882], [5.716, 7.218, 23.495], [2.898, 1.597, 21.79], [1.851, 6.916, 21.95], [4.245, 1.797, 19.68], [2.518, 6.953, 19.926], [6.176, 4.745, 23.999], [7.503, 8.11, 14.73], [4.033, 5.045, 15.857], [3.872, 5.168, 13.961], [9.475, 8.408, 19.317], [7.005, 3.259, 23.079], [5.865, 3.863, 15.773], [2.607, 3.388, 15.805], [3.084, 1.581, 18.056], [1.824, 4.625, 13.493], [9.742, 1.372, 15.99], [2.78, 6.758, 15.963], [7.668, 4.669, 18.524], [8.136, 8.626, 17.894], [2.694, 1.105, 14.572], [8.918, 6.985, 11.279], [10.504, 7.958, 14.492], [6.358, 10.074, 14.488], [0.515, 0.762, 13.76], [6.736, 10.521, 18.16], [7.054, 3.13, 13.384], [6.218, 6.337, 12.757], [1.534, 6.705, 17.897], [4.924, 1.735, 14.244]]}, "run_times": ["melt and quench of 2 cells with the learned potential PET-MAD, 64 runs (162 atoms): 2,958 to 5,435 s each on 4 vCPUs (AMD EPYC, Intel Xeon).", "r²SCAN relaxation in VASP, 127 runs (162 atoms): 1,085 to 6,194 s each on 16 vCPUs (AMD EPYC, Intel Xeon).", "HSE06 single point in VASP, 4 runs (162 atoms): 1,265 to 1,934 s each on 16 vCPUs (AMD EPYC, Intel Xeon)."]}